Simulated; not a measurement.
{"formula": "Ba2CaCuCr2F14", "space_group": "C2/c", "property": "orbital make-up of the electronic states", "method": {"name": "r²SCAN+U (U = 3 eV on Cu and 1 eV on Cr), with Löwdin's projections of the states", "program": "our DFT code", "known_error": "In our tests on eleven compounds of Cr to Ni, VASP's U, which acts on other orbitals than our DFT code's, gave the d states 1 to 9 points more of the valence edge, in one made the lowest empty state another band's, and moved the d states' centre up by up to 0.4 eV and the anion's p down by up to 0.6 in the five where those were compared, while another choice of orbitals often changes a share by 10 to 60% of itself."}, "notes": ["Our DFT code projects the states on free atoms' orbitals, made orthogonal by Löwdin's method, and our own script averages over energy, so counts and shares are approximate.", "A shell's centre is the mean energy of the middle 80% of its filled states, over all its element's atoms, and its marks are the means around their 10% and 90% points. Its count includes its share of the bonds, so a formally empty shell has one too.", "What a shell has below the lowest energy that is counted, as in the 2s bands of N, O and F, is left out, so its count can be short.", "Energies are from the valence-band top, and states are counted down to −12 eV, or −17 for Ba 5p. A shell may have gaps between its marks, so its centre is a mean and needn't be a level. Weight in a distant band can pull a mark far out, and the centre too.", "The U lowers the filled states of the shell that it acts on and raises the empty ones, so these figures depend on its size.", "The shares of the highest filled and the lowest empty state are means over any states that are degenerate with them. Those within 0.3 eV can differ, since a flatter band nearby can outweigh that state.", "The rest of the states lies in shells that aren't named, such as most elements' outer s, or in no orbital, as between the atoms. Most metals' empty p shells aren't projected on, so their neighbours' counts and shares take in part of that weight.", "The empty d shells of Ba and Ca are projected on for the shares, and not for the counts.", "The d shells of Ba and Ca are wide enough to take in part of the neighbours' states, so their weight in the filled states can be too high.", "These states are calculated without spin–orbit coupling, which would split Ba 5p.", "The remaining notes are on the crystal's structure and ground state.", "In our tests on five chlorides and bromides, the gap in r²SCAN with a U was up to 1.5 eV too narrow. We have tested no fluoride, whose gap may be several eV too narrow.", "r²SCAN+U can choose the wrong magnetic order, or give one to a crystal that really has none."], "caution": "The crystal's structure or ground state is in some doubt; see the notes after the results.", "structure": {"cell": {"a": 13.777, "b": 5.326, "c": 14.718, "beta": 91.54}, "sites": [["Ba", "8f", 0.1901, 0.4389, 0.1201], ["Ca", "4e", 0, 0.9242, 0.25], ["Cu", "4a", 0, 0, 0], ["Cr", "8f", 0.1208, 0.4827, 0.3758], ["F", "8f", 0.0092, 0.4284, 0.6562], ["F", "8f", 0.0545, 0.0632, 0.1156], ["F", "8f", 0.085, 0.2952, 0.4816], ["F", "8f", 0.1233, 0.204, 0.2941], ["F", "8f", 0.132, 0.2279, 0.9533], ["F", "8f", 0.1598, 0.3025, 0.7778], ["F", "8f", 0.2478, 0.0777, 0.5918]], "relaxed_in": "r²SCAN+U (U = 3 eV on Cu and 1 eV on Cr)", "starting_structure": "a measured one from the Crystallography Open Database"}, "values": {"filled_shells": {"Ba 5p": {"electrons_per_atom": 6.0, "centre_eV": -10.44, "lower_mark_eV": -10.6, "upper_mark_eV": -9.4}, "Cu 3d": {"electrons_per_atom": 9.1, "centre_eV": -3.33, "lower_mark_eV": -5.7, "upper_mark_eV": -1.5}, "Cr 3d": {"electrons_per_atom": 3.9, "centre_eV": -2.05, "lower_mark_eV": -5.0, "upper_mark_eV": -0.1}, "F 2p": {"electrons_per_atom": 5.7, "centre_eV": -3.57, "lower_mark_eV": -5.1, "upper_mark_eV": -2.2}}, "shares_within_0.3_eV_of_the_valence_band_top_percent": {"Cr 3d": 69, "F 2p": 26, "Cu 3d": 1, "Ba 5d": 1, "the rest": 3}, "shares_within_0.3_eV_of_the_conduction_band_bottom_percent": {"Cu 3d": 76, "F 2p": 16, "Cr 3d": 3, "the rest": 4}, "shares_of_the_highest_filled_state_percent": {"Cr 3d": 64, "F 2p": 29, "Cu 3d": 3, "Ba 5d": 1, "the rest": 3}, "shares_of_the_lowest_empty_state_percent": {"Cu 3d": 75, "F 2p": 15, "Cr 3d": 5, "the rest": 4}, "other_spins_edge_below_the_valence_band_top_eV": 1.47, "other_spins_edge_above_the_conduction_band_bottom_eV": 2.48, "top_and_bottom_have_opposite_spins": false}, "ground_state": {"method": "r²SCAN+U", "program": "our DFT code", "energy_above_hull_meV_per_atom": 0, "magnetic_order": "ferrimagnetic", "kind_of_order_is_decided_in_this_method": false}, "notes_on_the_results": {"notes": ["The highest energy at which Ba 5p holds most of the states is −10.29 eV, and the next band begins 3.70 eV above that.", "The remaining notes are on the crystal's structure and ground state.", "The magnetic order is undecided, since the lowest states are too close to rank with confidence.", "The electrons with a U may settle in several states, and this is the lowest that a search found in this cell."]}, "run_times": {"this_property": ["Our DFT code, r²SCAN+U single point with density of states, 2 runs (40 atoms, 75 k-points, 484-point k-mesh for the density of states, spin-polarised): 4.2 to 4.4 min each on 16 vCPUs (AMD EPYC).", "Of these, the runs added for the analysis of the shells (methods run: r²SCAN+U) used 70 vCPU-minutes.", "Of these, the runs added for the analysis of the band edges (methods run: r²SCAN+U) used 68 vCPU-minutes.", "A calculation may also rest on runs that weren't added for it."]}}